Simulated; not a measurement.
{"title": "H₂O₂ breaking the Si–Si back bond of (*Si)₂(*SiH)SiH, on Si(100)-(2×1), with one H on each dimer atom (doped with As)", "sort": "cleavage of a back bond", "process": "chemical etching, by neutral molecules or atoms in a vacuum, with no ions, light or solvent", "equation": "(*Si)₂(*SiH)SiH + H₂O₂(g) → (*Si)(*SiH)SiH(OH) + *Si(OH)", "notation": "A star marks an atom that is bound to the rest of the solid, a dot a dangling bond, and (g) one molecule or atom in the gas.", "surface": "Si(100)-(2×1), with one H on each dimer atom. As took the place of one Si atom below the surface, two bonds from the reacting atom. The cell is neutral.", "molecules": ["H₂O₂, hydrogen peroxide"], "series": [{"series": "A molecule breaks one of a surface atom's bonds (the proton's relay: none; the surface: Si(100)-(2×1), with one H on each dimer atom; the site: 1; the bond: to *Si (a back bond); the atom's end groups: H; the atom's bonds to the solid: 3; the dopant: As)", "what_changes": "the etchant", "here": "H₂O₂"}, {"series": "A molecule breaks one of a surface atom's bonds (the etchant: H₂O₂; the proton's relay: none; the surface: Si(100)-(2×1), with one H on each dimer atom; the site: 1; the atom's end groups: H; the atom's bonds to the solid: 3; the dopant: As; the kind of bond: one to the solid)", "what_changes": "the bond", "here": "to *Si (a back bond)"}, {"series": "A molecule breaks one of a surface atom's bonds (the etchant: H₂O₂; the proton's relay: none; the surface: Si(100)-(2×1), with one H on each dimer atom; the site: 1; the bond: to *Si (a back bond); the atom's end groups: H; the atom's bonds to the solid: 3)", "what_changes": "the dopant", "here": "As"}], "method": {"slab": "The slab was cut from the bulk crystal, with 7 atomic layers and an H-capped back. The lowest 2 layers and their H are held. For this record DFT relaxed all but the 32 held atoms of the slab's 80 (Si₅₅AsH₂₄), in a periodic cell of 10.87 by 10.87 Å at 90° (1.18 nm²) that is 25 Å high. The cell's sides and the held atoms' places were set beforehand, with our DFT code, another plane-wave PAW code.", "dft": "Plane-wave PAW DFT in VASP 6.6.1, with a cutoff of 500 eV, a 2×2 mesh of k-points shifted from Γ by 0.5 and 0.5 of a step, Gaussian smearing of 0.01 eV and a dipole correction. Each gas is one molecule in a box, at the same cutoff. The PAW datasets are VASP's As_GW, H_GW, O_GW_new and Si, whose projectors are applied in real space on slabs. Structures were converged on r²SCAN+rVV10's own forces, to 0.03 eV/Å unless a doubt says otherwise, by our optimiser, in which a learned potential only chooses the next point. Each energy is then a single point from a fresh start, with its total moment held at a whole number. Where a closed shell on a slab had orbitals that polarise easily, or a narrow gap, a start with opposed moments was tried too, and a triplet if that won, if the gap was narrow or, in r²SCAN+rVV10, if one atom had filled and empty levels close together. A molecule with a small gap was tried at other total moments. Other methods began from r²SCAN+rVV10's moments, and on a slab kept an open shell's total. The lowest state is given, and that search can miss a lower one. The values in HSE06-D3(BJ), rev-vdW-DF2 and RPBE are such single points on r²SCAN+rVV10's structures, and not those methods' own minima or saddles. RPBE has no dispersion term, so can put a state that dispersion binds, as it does a large adsorbed molecule, far too high. Short launches in RPBE start each run, seed its spins, and print the charges of r²SCAN+rVV10's orbitals, which they then hold still. Their energies and forces, of which VASP can warn, aren't used. HSE06's exact exchange is on VASP's coarser grid (PRECFOCK = Fast), which by an estimate puts about 1% of such cases off by 0.02 to 0.05 eV, or over 10% of a small value.", "search": "Paths were searched with the potential PET-MAD (PET-MAD-S 1.6, learned from r²SCAN without spin), with D3(BJ) added. From 2 choices of reacting atoms it relaxed 80 poses with the bonds half made, tried to climb from 16 of them to saddles, and drove the bonds from 26 other starts, and found 0 paths. A path, or another reaction altogether, may exist. Beside those counts, a second search from 40 new starts, with another learned potential, offered DFT no further path. Paths that begin after some other reaction were refused. That was so for 4 of the first search's tries, so another reaction may come first. Products with no other broken bond were also sought from every side of the bond. In a further try DFT led the etchant to the bond along 1 open line, which PET-MAD had helped to choose. On a line, one of the etchant's atoms was held near points 0.2 Å apart while the rest relaxed roughly, and was then let go. Saddles were sought freely from the humps of any line that ended as asked. Of 1 start, none gave the step's new bonds with no other change, and 1 took the etchant to another atom or bond.", "zero_point_terms": "They are harmonic, from the vibrations of 14 atoms at and around the reacting bonds, with all the others held. DFT's are from central differences of 0.03 Å, which soften the turning of an X–H, so that a free H₂'s or HF's reads up to about 200i cm⁻¹. "}, "known_errors": ["Where 17 saddles from the same search were set against experiments, mostly for small molecules on silicon and metals, r²SCAN+rVV10's energy from the gas was off by 0.38 eV on average (70% of their mean size), and too low in 16. Against seven measured activation energies of eliminations from silanes, halodisilanes and germanes in the gas, r²SCAN+rVV10 with zero-point terms was off by 0.18 eV on average (8%), and missed our mark on the changes between like reactions (0.28 eV off, or about 100% of their mean size). On those molecules ωB97M-V (7%) and CCSD(T) (5%) met our marks. The highest step of one atom's removal didn't predict the measured activation energies of eight whole etches of Si and SiO₂, and missed our mark. Three of those, all by halogens or their atoms, had a stage for which no path to a stable product was found, and the other five were off by 0.8 eV on average (about 80%). These checks, and any counts of repeated searches, are from calculations in our DFT code, another code. The quickest 26 of 28 steps that were searched afresh in both codes had the same sort of outcome, though in one a search found only a part of the path. Their r²SCAN+rVV10 barriers and other energies differed by a mean 0.018 eV (under 2%), and by at most 0.05 eV but for two reaction energies (0.13 and 0.28 eV), whose searches probably found different products. The other 2 weren't compared.", "In a random 44 steps with a whole barrier, a harder search from another seed moved that by a mean 0.04 eV (3%), and lowered no highest saddle by over 0.05 eV, but in two it found only a barrier 0.3 or 0.5 eV (5 or 48%) higher. Of eight with a partial or stray path, it lowered one by 1.05 eV (75% of those barriers' mean). Of 11 with no barrier, it gave a saddle in one. ", "Energies are electronic ones, extrapolated to no smearing, with no zero-point, thermal or entropy terms and no spin–orbit coupling. They hold for this slab and coverage, and the slab's size wasn't varied for this case.", "One dopant atom in so small a slab is very heavy doping (about 2% of its Si atoms), with no depletion layer. Where its carrier leaves the band for the reacting site, the k-mesh is coarse: in our DFT code a finer one lowered two such barriers on B-doped Si by 0.09 eV (6%). "], "doubts": ["In this step both of the molecule's halves form new bonds. A step in which one atom is taken and the rest escapes as a radical wasn't searched, and may be easier.", "This is the flat monohydride, whereas a wafer that was last cleaned in HF is rougher and richer in H.", "Some of these results are doubtful; see the notes after them."], "reacting_bonds": {"mechanism_searched": "The reacting Si atom gains OH, and the Si atom from which it parts gains OH.", "where_the_product's_search_began": "directly", "bonds_to_form": ["Si49–O81", "Si41–O82"], "bonds_to_break": ["O81–O82", "Si49–Si41"]}, "outcome": "No path for this step was found, so the barrier is unknown. The search ended thus: “The search with the potential found no path.” The product is the lowest that a separate search with the potential found, relaxed by DFT.", "values": [{"quantity": "barrier", "definition": "No path was found.", "eV": null}, {"quantity": "reaction energy", "definition": "The energy of the surface after the step less that of the reactants apart. It's negative where the step releases energy.", "eV": {"r²SCAN+rVV10": -4.21, "HSE06-D3(BJ)": -3.95, "rev-vdW-DF2": -3.95, "RPBE": -3.16}, "agreement": "The slab's 3 methods with dispersion agree on the sign, and span 0.26 eV, or 6% of r²SCAN+rVV10's value. RPBE, without dispersion, has the same sign as r²SCAN+rVV10.", "zero_point_term_to_add_eV": {"r²SCAN+rVV10": 0.04}}], "notes": ["HSE06-D3(BJ)'s values, and any that build on them, are less sure for the surface before the step and the surface after the step, where r²SCAN+rVV10's gap is under 0.3 eV, since exact exchange on so few k-points can open a false gap."], "states": {"about": "All of these are r²SCAN+rVV10's, unless a key names another method. An atom's number is its place in the cell, and a bonded neighbour is any atom within about 1.3 times the sum of the covalent radii, which at a saddle can be a mere contact. Energies count from the surface before the step, with any arriving gas far away. Stiff vibrations are the harmonic ones above 1300 cm⁻¹, of the atoms around the reacting bonds alone. An atom's moment is that within its Voronoi cell. A slab's gap and edges are those of the whole thin slab at its k-points, surface states and underside included, so they aren't the material's own. Those points omit Γ, so they can overstate even the slab's gap, and serve only to compare states. Where a molecule has no bound empty level, its LUMO is a state of its box. The dipole is the whole cell's, and is positive where its positive end is on top. Bader's charges are left out where their basins were doubtful, and on a slab with covalent bonds between like atoms, where their signs can mislead. Hirshfeld's are on another scale, and are usually several times smaller. ", "in_order": [{"state": "the surface before the step", "is": "a minimum", "lengths_Å": {"Si49–Si41": 2.35}, "stiff_vibrations_per_cm": [2152, 2156, 2160], "bonded_neighbours_Å": {"Si41": "Si50 2.35, Si49 2.35, Si34 2.37, As37 2.40", "Si49": "H73 1.49, Si48 2.34, Si41 2.35, Si52 2.40"}, "hirshfeld_charges_e": {"Si41": 0.03, "Si49": 0.07}, "moments_muB": {"cell": 1.0}, "gap_eV": {"r²SCAN+rVV10": 0.0, "HSE06-D3(BJ)": 0.0}, "dipole_e_Å": 0.07}, {"state": "the arriving gas", "is": "a molecule of H₂O₂", "lengths_Å": {"O81–O82": 1.45}, "stiff_vibrations_per_cm": [1326, 1430, 3721, 3733], "bonded_neighbours_Å": {"O81": "H83 0.97, O82 1.45", "O82": "H84 0.97, O81 1.45"}, "hirshfeld_charges_e": {"O81": -0.16, "O82": -0.16}, "homo_lumo_gap_eV": {"r²SCAN+rVV10": 5.91, "HSE06-D3(BJ)": 7.35}}, {"state": "the surface after the step", "is": "a minimum", "energy_eV": -4.21, "lengths_Å": {"Si49–O81": 1.82, "Si41–O82": 1.68, "O81–O82": 2.47, "Si49–Si41": 3.41}, "stiff_vibrations_per_cm": [2083, 2128, 2146, 3605, 3789], "bonded_neighbours_Å": {"Si41": "O82 1.68, O81 1.78, Si50 2.32, Si34 2.39", "Si49": "H73 1.50, O81 1.82, Si48 2.30, Si52 2.34", "O81": "H83 0.97, Si41 1.78, Si49 1.82", "O82": "H84 0.96, Si41 1.68"}, "hirshfeld_charges_e": {"Si41": 0.27, "Si49": 0.18, "O81": -0.18, "O82": -0.28}, "moments_muB": {"cell": 1.0, "Si49": 0.14}, "gap_eV": {"r²SCAN+rVV10": 0.11, "HSE06-D3(BJ)": 0.22}, "band_edges_from_the_vacuum_eV": {"r²SCAN+rVV10": {"highest_filled": -3.27, "lowest_empty": -3.16}, "HSE06-D3(BJ)": {"highest_filled": -3.22, "lowest_empty": -3.0}}, "dipole_e_Å": 0.29, "other_bonds_since_the_reactants": "Si41–O81 formed, and As37–Si41 parted"}]}, "structures": {"about": "Positions in Å of the reacting groups and the atoms that hold them, with the vacuum along +z. The minima and saddles are r²SCAN+rVV10's. The slab is periodic in its plane, so two bonded atoms may be printed a cell apart.", "the surface before the step": "Si34 2.71 8.16 12.45; As37 5.44 5.43 12.17; Si41 4.13 6.74 13.70; Si48 1.43 3.99 13.70; Si49 3.23 4.92 14.89; Si50 5.95 7.65 14.89; Si52 4.92 3.23 14.89; H73 2.88 5.34 16.28", "the surface after the step": "Si34 2.68 8.23 12.52; As37 5.25 5.56 12.36; Si41 3.91 7.56 14.46; Si48 1.41 3.97 13.65; Si49 3.00 4.38 15.26; Si50 6.17 7.70 15.00; Si52 4.97 3.15 14.95; H73 2.50 4.31 16.66; O81 3.23 6.18 15.35; O82 3.28 8.63 15.59; H83 2.76 6.56 16.11; H84 3.91 9.04 16.19"}, "notes_on_the_results": {"doubts": ["By the surface after the step, As37–Si41 parted too. The equation doesn't show that, and the energies include it.", "In the surface before the step the slab has no gap over its k-points, as where a carrier spreads through it, so its total moment is only the one that was imposed. "]}, "run_times": ["r²SCAN+rVV10 relaxation in VASP, with the learned potential PET-MAD choosing the steps (80 atoms): 327 s on 16 vCPUs (AMD EPYC).", "r²SCAN+rVV10 single point in VASP, after a rough start in RPBE, 12 runs (80 to 84 atoms): 371 to 944 s each on 32 vCPUs (AMD EPYC, Intel Xeon).", "search for the step's paths with the learned potential PET-MAD and D3(BJ), 2 runs (84 atoms): 1,651 to 4,874 s each on 16 vCPUs (AMD EPYC).", "starts for a second search with the learned potential PET-MAD and D3(BJ), 2 runs (84 atoms): 262 to 365 s each on 8 vCPUs (AMD EPYC).", "searches for saddles and their ends with a learned potential, and not DFT, 2 runs (84 atoms): 106 to 183 s each on one shared H100.", "search for the lowest product with the learned potential PET-MAD and D3(BJ) (84 atoms): 350 s on 16 vCPUs (AMD EPYC).", "r²SCAN+rVV10 relaxation in VASP, with the learned potential PET-MAD choosing the steps, 8 runs (80 to 84 atoms): 296 to 1,203 s each on 32 vCPUs (AMD EPYC, Intel Xeon).", "r²SCAN+rVV10 relaxation of a molecule in VASP, with the learned potential PET-MAD choosing the steps (4 atoms): 272 s on 8 vCPUs (AMD EPYC).", "r²SCAN+rVV10 single point of a molecule in VASP, after a rough start in RPBE (4 atoms): 99 s on 8 vCPUs (AMD EPYC).", "rev-vdW-DF2 single point of a molecule in VASP, after a rough start in RPBE (4 atoms): 37 s on 8 vCPUs (AMD EPYC).", "RPBE single point of a molecule in VASP, after a rough start in RPBE (4 atoms): 22 s on 8 vCPUs (AMD EPYC).", "HSE06-D3(BJ) single point of a molecule in VASP, after a rough start in RPBE (4 atoms): 30 s on 8 vCPUs (AMD EPYC).", "rev-vdW-DF2 single point in VASP, after a rough start in RPBE, 5 runs (80 to 84 atoms): 398 to 741 s each on 16 vCPUs (AMD EPYC, Intel Xeon).", "RPBE single point in VASP, after a rough start in RPBE, 5 runs (80 to 84 atoms): 324 to 679 s each on 16 vCPUs (AMD EPYC).", "HSE06-D3(BJ) single point in VASP, after a rough start in RPBE, 5 runs (80 to 84 atoms): 718 to 4,458 s each on 32 vCPUs (AMD EPYC, Intel Xeon).", "r²SCAN+rVV10 force constants by finite differences in VASP, 5 runs (80 to 84 atoms): 6,363 to 12,177 s each on 32 vCPUs (AMD EPYC, Intel Xeon).", "r²SCAN+rVV10 force constants by finite differences in VASP (4 atoms): 442 s on 8 vCPUs (AMD EPYC).", "r²SCAN+rVV10 search for saddles and their ends in VASP, with the learned potential PET-MAD choosing the steps (84 atoms): 26,985 s on 32 vCPUs (Intel Xeon).", "search for open lines to the bond with the learned potential PET-MAD and D3(BJ) (84 atoms): 906 s on 16 vCPUs (AMD EPYC).", "r²SCAN+rVV10 search for a direct attack in VASP, with the learned potential PET-MAD choosing the steps (84 atoms): 11,452 s on 32 vCPUs (AMD EPYC).", "search for an intact product with the learned potential PET-MAD and D3(BJ) (84 atoms): 320 s on 16 vCPUs (Intel Xeon)."]}